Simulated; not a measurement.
{"formula": "V3W", "space_group": "Cmcm", "property": "electric field gradients and quadrupole couplings", "method": {"name": "r²SCAN", "program": "dft", "known_error": "In our tests on 74 crystals, none a known magnet or with a U, 83 quadrupole couplings lay typically 10% from the measured ones, but small ones can be far off, and in four salts with nearly degenerate d orbitals Fe's Mössbauer splittings were mostly 1.6 to 3 times too large."}, "notes": ["The gradients are for atoms at rest. Vzz is the tensor's principal value of largest size. A coupling is the size of eQVzz/h, for the isotope's tabulated quadrupole moment Q (Stone, IAEA, INDC(NDS)-0833, 2021). A site's number counts its element's sites in the structure's order.", "Spin–orbit coupling is left out, which can move the gradients at and beside W. In our tests it moved some heavy elements' by next to nothing, and Bi's in Bi₂Se₃ by over half.", "The gradients are those of the magnetic state, whose order, uneven filling of the orbitals or slight distortion can give a site a gradient or an asymmetry that the structure's symmetry forbids. Where it makes a site's atoms differ, the largest is given. An NQR line leaves out the hyperfine field of that order, which would split it.", "The remaining notes are on the crystal's structure and ground state.", "r²SCAN can give a metal moments that are too large, or that the real one lacks, and can choose the wrong order."], "caution": "Some of these results are doubtful; see the notes after them.", "values": {"sites": {"V1": {"Vzz_1e21_V_per_m2": 0.16, "asymmetry": 0.29, "Vzz_axis": "along a", "isotope": "51V", "quadrupole_coupling_size_MHz": 0.206, "highest_NQR_line_MHz": 0.044}, "V2": {"Vzz_1e21_V_per_m2": 1.01, "asymmetry": 0.85, "Vzz_axis": "towards a neighbouring V", "isotope": "51V", "quadrupole_coupling_size_MHz": 1.26, "highest_NQR_line_MHz": 0.25}, "W": {"Vzz_1e21_V_per_m2": null}}}, "structure": {"cell": {"a": 6.067, "b": 8.563, "c": 4.3}, "sites": [["V", "4c", 0, 0.1213, 0.25], ["V", "8g", 0.2495, 0.8755, 0.25], ["W", "4c", 0, 0.6275, 0.25]], "relaxed_in": "r²SCAN", "starting_structure": "a calculated one from the Alexandria database"}, "ground_state": {"method": "r²SCAN", "program": "dft", "energy_above_hull_meV_per_atom": 3, "magnetic_order": "antiferromagnetic"}, "notes_on_the_results": {"notes": ["In 10²¹ V/m², Vzz comes out as +0.92 (asymmetry 0.31) at W. That isn't given as a value, since it changes much with the k-points.", "At V1, a coarser mesh of k-points changes the gradient by 24%.", "By Löwdin's projections, V1's d orbitals hold 3.94 electrons, and dxy + dx²−y² − (dxz + dyz)/2 − dz² is 0.00, with z along the axis of Vzz; V2's d orbitals hold 4.00 electrons, and dxy + dx²−y² − (dxz + dyz)/2 − dz² is +0.02, with z along the axis of Vzz. These counts move charge from anions to cations, so they compare only between sites with like neighbours, and to about 0.03 electron. A positive imbalance makes Vzz more positive, but uneven p orbitals, which aren't counted, often outweigh it.", "Where the asymmetry is near 1, Vzz's sign and axis say little."]}, "run_times": {"this_property": ["r²SCAN single point with electric field gradients, 2 runs (16 atoms, spin-polarised): 1.8 min (384 k-points) and 2.4 min (864 k-points) on 16 vCPUs (Intel Xeon).", "r²SCAN single point (16 atoms, 384 k-points, spin-polarised): 93 s on 16 vCPUs (Intel Xeon).", "Together these used 93 vCPU-minutes."]}}